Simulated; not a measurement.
{"formula": "Mg2Pt3O8", "space_group": "C2/m", "property": "elastic stiffness", "method": {"name": "r²SCAN, from the stresses under strains of about 1% with the atoms relaxed, at 0 K", "program": "dft", "known_error": "In our tests of r²SCAN on semiconductors and insulators without moments, the bulk modulus was typically 6% from the measured one (167 crystals), and the shear modulus 4%, mostly too high (57)."}, "notes": ["The constants are the independent ones, in Voigt's notation, with x along a and y in the plane of a and b.", "The first three moduli are a polycrystal's, as Hill's means of Reuss's and Voigt's bounds, and they give the sound speeds and the Debye temperature. The hydrostatic bulk modulus is a single crystal's, in the limit of zero pressure. The minimum conductivity is Cahill's estimate of what vibrations alone would carry in the same solid fully disordered, at high temperature, and isn't the crystal's.", "An elastically stable crystal can still have unstable vibrations.", "The values leave out spin–orbit coupling.", "The remaining notes are on the crystal's structure and ground state.", "In our tests on compounds of Rh, Ir, Pd, Pt or Au with oxygen or a halogen, the gap in r²SCAN was typically 30 to 50% narrower than HSE06's, which may itself be too wide."], "structure": {"cell": {"a": 9.634, "b": 6.03, "c": 5.297, "beta": 100.75}, "sites": [["Mg", "4i", 0.2976, 0, 0.9202], ["Pt", "2a", 0, 0, 0], ["Pt", "4h", 0, 0.2516, 0.5], ["O", "4i", 0.1046, 0, 0.3645], ["O", "4i", 0.3961, 0, 0.6274], ["O", "8j", 0.1224, 0.2276, 0.8574]], "relaxed_in": "r²SCAN", "starting_structure": "a calculated one from the Alexandria database"}, "values": {"bulk_modulus_GPa": 138, "shear_modulus_GPa": 53.0, "young_modulus_GPa": 141, "poisson_ratio": 0.33, "elastically_stable": true, "elastic_constants_GPa": {"C11": 155, "C12": 70.0, "C13": 122, "C22": 284, "C23": 107, "C33": 293, "C44": 73.8, "C55": 56.6, "C66": 26.9, "C15": 23.2, "C25": -11.6, "C35": 0.2, "C46": -8.9}, "density_g_per_cm3": 8.37, "hydrostatic_bulk_modulus_GPa": 127, "bulk_modulus_bounds_GPa": [127, 148], "shear_modulus_bounds_GPa": [45.8, 60.3], "universal_anisotropy_index": 1.7, "bulk_over_shear_modulus": 2.59, "young_moduli_along_x_y_z_GPa": [91.0, 233, 182], "linear_compressibilities_along_x_y_z_per_TPa": [5.54, 1.93, 0.39], "longitudinal_sound_speed_km_per_s": 4.99, "transverse_sound_speed_km_per_s": 2.52, "mean_sound_speed_km_per_s": 2.82, "debye_temperature_K": 371, "minimum_lattice_thermal_conductivity_W_per_m_K": 1.1}, "ground_state": {"method": "r²SCAN", "program": "dft", "energy_above_hull_meV_per_atom": 35, "magnetic_order": "none"}, "notes_on_the_results": {"notes": ["The remaining notes are on the crystal's structure and ground state.", "Another structure of this formula, one built by analogy with a form of Ca₂Pt₃O₈, in space group R-3m, lies 8 meV per atom below the crystal."]}, "run_times": {"this_property": ["r²SCAN relaxation in a fixed cell for the elastic constants, 9 runs (13 atoms, 135 k-points): from 8 s (3 steps) to 17 s (5 steps) on 16 vCPUs (AMD EPYC), summing to 2.0 min."]}}